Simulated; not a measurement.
{"formula": "HgCdTe2", "space_group": "P-4m2", "property": "second-order optical susceptibility", "method": {"name": "r²SCAN perturbation theory to third order, for the electrons at low frequency with the ions held, on the structure from r²SCAN+rVV10", "program": "The DFT code, with our own scripts for the figures over directions", "known_error": "The error of these figures isn't known, since our tests against measurement counted no such run."}, "notes": ["The response has local fields but no excitons, and keeps r²SCAN's own gap, which is about 0.3 eV on its k-mesh, though a mesh can miss the band edges.", "A direction in square brackets is a lattice vector's.", "If spin–orbit coupling, which this response leaves out, makes the real gap narrower than r²SCAN's is without it, the electrons' response is probably larger, and if it closes or inverts the gap these values don't hold.", "The remaining notes are on the crystal's structure and ground state.", "The ground state's two gaps alone don't show whether spin–orbit coupling has inverted the bands.", "With spin–orbit coupling a gap in r²SCAN+rVV10 is usually too narrow, unless the bands are inverted, so it needn't be nearer the real one than the gap without."], "caution": "Some of these results are doubtful; see the notes after them.", "values": {"powder_d_pm_per_V": null, "largest_d_with_pump_and_harmonic_polarised_alike_pm_per_V": null}, "structure": {"cell": {"a": 4.615, "c": 6.511}, "sites": [["Hg", "1a", 0, 0, 0], ["Cd", "1c", 0.5, 0.5, 0.5], ["Te", "2g", 0, 0.5, 0.2511]], "relaxed_in": "r²SCAN+rVV10", "starting_structure": "an ordered model of a disordered alloy, made by putting other elements into a structure from the Materials Project or the Crystallography Open Database and relaxing it with the learned potential PET-OMat"}, "ground_state": {"method": "r²SCAN+rVV10", "program": "dft", "energy_above_hull_meV_per_atom": 5, "magnetic_order": "none"}, "notes_on_the_results": {"notes": ["This run failed a check, so its figures are only in these notes, as calculated, and aren't given as values. In r²SCAN+rVV10 the least direct gap is only 0.30 eV, which is too small for us to rely on a response of third order.", "d = χ⁽²⁾/2 in pm/V, with x, y and z along a, b and c: d₃₁ = −343, and symmetry gives the rest.", "Kurtz and Perry's root mean square over orientations, as for a powder, is 290 pm/V. With the pump and its harmonic polarised alike, d reaches 396 pm/V, along [201].", "The electrons' refractive index at low frequency is 3.290 for light polarised across c and 3.254 along it. Miller's ratio, the powder's d over the cube of the mean susceptibility of 9.75, is 0.313 pm/V. The run bounds its own numerical error at 0.23 pm/V in an entry of d.", "The remaining notes are on the crystal's structure and ground state.", "In r²SCAN+rVV10, a gap as narrow as this crystal's is often half the real one, or less."]}, "run_times": {"this_property": ["r²SCAN DFPT Raman tensors and χ⁽²⁾ with their ground state (4 atoms, 100 k-points, 968-point k-mesh for the density and further k-points of its own for the field's response): 11 min on 16 vCPUs (AMD EPYC)."]}}